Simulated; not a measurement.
{"subject": "Diffusion of one Ga adatom on bare TaC(100)", "series": ["Adatoms on bare TaC(100), in which the adatom changes", "Ga adatoms on bare faces of compounds and semiconductors, in which the substrate changes"], "substrate": "The cell has Ta₃₆C₃₆ and one adatom, in 9.45 × 9.45 Å at 90°, and is 22.2 Å high. The slab was cut from the bulk crystal, with 4 atomic layers. The lowest 2 are held at the bulk's places. Its lattice constants are r²SCAN+rVV10's. The clean slab was relaxed in each semilocal method, also from one random shake, which found nothing lower by over 0.02 eV.", "method": {"r²SCAN+rVV10": "Plane-wave PAW in our DFT code, with a cutoff of 450 eV (the middle of a smooth one), 4 × 4 k-points shifted off Γ, Gaussian smearing of 0.15 eV extrapolated to zero, and a dipole correction. Sites and saddles were run without spin, unless a test of each found a lower magnetic state. Each site and saddle is converged to 0.03 eV/Å on DFT's own forces, and each saddle's DFT curvature along its path is negative or nearly zero, unless a doubt says otherwise. Forces had an SCF tolerance of 1e-6 eV an atom, which is looser than the default. Each energy had the default, and the program's search for lower electronic states.", "rev-vdW-DF2": "Converged in the same way in the same cell, with a cutoff of 420 eV. Its points began at r²SCAN+rVV10's, and it had no search of its own for other sites or paths.", "RPBE": "Converged in the same way in the same cell, with a cutoff of 420 eV. Its points began at r²SCAN+rVV10's, and it had no search of its own for other sites or paths.", "search": "The learned potential PET-MAD-S v1.6.0, corrected to this case's 15 r²SCAN+rVV10 points, proposed the structures. From 6 unlike places it found 1 site and traced 1 path between sites. Exchange with the surface's atoms isn't covered. Every energy here is DFT's, but which sites a saddle joins, and the stability of each point in other directions, rest on that corrected potential.", "left_out": "The energies have no zero-point or thermal part, and no spin–orbit coupling. The cell is neutral, and the surface has no defects but those named."}, "known_errors": ["Against 87 measured barriers on flat faces, mostly of metals, r²SCAN+rVV10's median error is 26% (0.08 eV), more often too high than too low, which misses our mark of 20%. Between cases that share an adatom or a substrate and differ by over 0.1 eV, it has the right order in 169 of 186 pairs, with a mean error of 47% of the mean difference. The measurements have errors too, and those of different laboratories sometimes differ severalfold. Only 9 of them aren't on metals (Ge(001), Si(001), TiO2(110), graphene), and there the median error is 31% (0.09 eV), or 26% in PBEsol.", "Against 26 measured adsorption energies of metal atoms, nearly all on metals, r²SCAN+rVV10's median error is 26% (0.53 eV; always guessing the measured median gives 15%), and it binds too strongly in 21. That misses our mark of 10%.", "A harder search from other starts, begun on another potential, was made for 19 random cases of this sort (4 slower ones, on the less symmetric faces above all, had not ended, and may do worse). It changed 1 of 18 barriers by over 0.03 eV (+0.12 eV), and 3 more had a value in only one of the searches. Rearranged structures are only met by chance, and it met one over 0.1 eV below the usual search's lowest in 4 of those cases. In one its lowest site was 0.1 eV (3%) lower.", "Thicker or wider slabs of this sort weren't tried with an adatom."], "meanings": "An adsorption energy is from the clean slab and the free atom, and is negative where the atom binds. A barrier for hopping is the highest saddle on the lowest route that was found from the adatom's lowest site to a copy of it, less that site's energy. A structure counts as rearranged, and not as a site, if an atom of the slab has left its place, or if the adatom lies over 2 Å below where it would touch the slab from above (by covalent radii).", "energies_eV": {"barrier for hopping, in the easiest direction": {"r²SCAN+rVV10": 0.228, "rev-vdW-DF2": 0.186, "RPBE": 0.18}, "adsorption energy": {"r²SCAN+rVV10": -2.773, "rev-vdW-DF2": -2.55, "RPBE": -2.03}}, "agreement_between_methods": ["The barrier for hopping spans 0.048 eV among these 3 methods, or 24% of their mean size.", "The adsorption energy spans 0.743 eV among these 3 methods, or 30% of their mean size.", "They agree on the sign of each energy that more than one of them gives."], "second_code": "r²SCAN+rVV10 single points in VASP, on our DFT code's structures in that functional, at 600 eV and with its own PAW datasets, put the barrier for hopping in the easiest direction at 0.223 eV. That is -0.005 eV (-2%) from our DFT code's, and VASP's largest force on a free atom is 0.04 eV/Å.", "rates_per_second": {"about": "At 25, 100, 250 and 400 °C, for crossing one copy of that saddle from the site that its barrier counts from, by transition-state theory with no tunnelling or recrossing. Every method takes r²SCAN+rVV10's prefactors, which treat the adatom alone, on a held slab, as a quantum harmonic oscillator. The prefactors haven't been checked against measurements, and an error of 0.1 eV in a barrier changes a rate 49-fold at 25 °C and 5.6-fold at 400 °C.", "hopping, in the easiest direction": {"prefactor": "1.1e12, 1.1e12, 1.1e12, 1.1e12 (from vibrations of 1.9, 1.9 and 5.5 THz at the site, and 4.0 and 4.7 THz across the saddle)", "r²SCAN+rVV10": "1.5e8, 9.1e8, 6.9e9, 2.1e10", "rev-vdW-DF2": "7.8e8, 3.4e9, 1.8e10, 4.4e10", "RPBE": "9.9e8, 4.0e9, 2.0e10, 4.9e10", "fastest_over_slowest": "6.5, 4.4, 2.9, 2.3"}}, "routes_in_r²SCAN+rVV10": {"barrier for hopping, in the easiest direction": "Routes of this height span the whole plane. On the corrected potential one of them has 1 move, of 3.1 Å, and advances by (0.0, 3.1) Å."}, "sites_and_saddles_in_r²SCAN+rVV10": {"lowest site": {"nearest_neighbours_A": "1 C at 2.06, 4 Ta at 3.08", "height_over_the_clean_slab's_outermost_atom_A": 1.97, "most_displaced_atom_of_the_slab": "Ta, by 0.10 Å", "adatom's_Bader_charge_e": 0.05, "adatom's_Hirshfeld_moment_muB": 0.0, "change_in_the_work_function_eV": 0.62, "atoms_around_the_adatom_A": "Ga 0.00 0.00 0.00; C 0.00 0.00 -2.06; Ta -1.59 1.59 -2.10; Ta -1.59 -1.59 -2.10; Ta 1.59 1.59 -2.10; Ta 1.59 -1.59 -2.10; C 0.00 3.16 -1.99; C -3.16 0.00 -1.99; C 0.00 -3.17 -1.99; C 3.17 0.00 -1.99; Ta 0.00 0.00 -4.20"}, "saddle of the hop": {"energy_over_the_lowest_site_eV": 0.228, "nearest_neighbours_A": "1 C at 2.51, 1 C at 2.52, 2 Ta at 2.70", "height_over_the_clean_slab's_outermost_atom_A": 1.99, "most_displaced_atom_of_the_slab": "Ta, by 0.09 Å", "adatom's_Bader_charge_e": 0.07, "adatom's_Hirshfeld_moment_muB": 0.0, "change_in_the_work_function_eV": 0.37, "adatom's_rough_share_of_the_motion_along_the_path": 0.99, "atoms_around_the_adatom_A": "Ga 0.00 0.00 0.00; C 1.58 0.00 -1.96; C -1.58 0.00 -1.96; Ta 0.00 1.66 -2.13; Ta 0.00 -1.66 -2.13; C 1.58 3.16 -2.00; C 1.58 -3.16 -2.00; C -1.58 3.16 -2.00; C -1.58 -3.16 -2.00; Ta 3.15 1.58 -2.16; Ta 3.15 -1.58 -2.16; Ta -3.16 1.58 -2.16; Ta -3.16 -1.58 -2.16"}}, "clean_surface": {"work_function_eV": {"r²SCAN+rVV10": 3.59, "rev-vdW-DF2": 3.88, "RPBE": 3.41}, "top_layer's_d_band_centre_from_the_Fermi_level_eV": {"r²SCAN+rVV10": {"Ta": 0.7}}}, "free_atom": {"moment_muB": {"r²SCAN+rVV10": 1.0, "rev-vdW-DF2": 1.0, "RPBE": 1.0}}, "run_times": ["r²SCAN+rVV10 relaxation of a clean slab in our DFT code (72 atoms): 499 s on 16 vCPUs (AMD EPYC).", "search for sites and paths on the learned potential PET-MAD-S v1.6.0 (73 atoms): 44 s on 8 vCPUs (AMD EPYC).", "r²SCAN+rVV10 single points that steer the search in our DFT code, 2 runs (73 atoms): 11 to 20 s each on one H100.", "search for sites and paths on the learned potential PET-MAD-S v1.6.0, corrected to the DFT points so far, 3 runs (73 atoms): 95 to 149 s each on 8 vCPUs (AMD EPYC, Intel Xeon).", "r²SCAN+rVV10 points that settle a minimum, and its search for lower states, in our DFT code, 2 runs (73 atoms): 44 to 113 s each on one H100.", "r²SCAN+rVV10 points that settle a saddle, and its search for lower states, in our DFT code (73 atoms): 59 s on one H100.", "r²SCAN+rVV10 single point of a clean slab, with the search for lower states, in our DFT code (72 atoms): 606 s on 16 vCPUs (Intel Xeon).", "r²SCAN+rVV10 states of a free atom in our DFT code (1 atoms): 423 s on 8 vCPUs (Intel Xeon).", "r²SCAN+rVV10 single points for the adatom's vibrations in our DFT code, 2 runs (73 atoms): 26 to 31 s each on one H100.", "rev-vdW-DF2 relaxation of a clean slab in our DFT code, 2 runs (72 atoms): 44 to 298 s each on 16 vCPUs (AMD EPYC).", "rev-vdW-DF2 single point of a clean slab, with the search for lower states, in our DFT code (72 atoms): 289 s on 16 vCPUs (AMD EPYC).", "rev-vdW-DF2 states of a free atom in our DFT code (1 atoms): 117 s on 8 vCPUs (AMD EPYC).", "rev-vdW-DF2 points that settle a minimum, and its search for lower states, in our DFT code (73 atoms): 65 s on one H100.", "rev-vdW-DF2 points that settle a saddle, and its search for lower states, in our DFT code (73 atoms): 59 s on one H100.", "RPBE relaxation of a clean slab in our DFT code, 2 runs (72 atoms): 25 to 300 s each on 16 vCPUs (AMD EPYC).", "RPBE single point of a clean slab, with the search for lower states, in our DFT code (72 atoms): 260 s on 16 vCPUs (AMD EPYC).", "RPBE states of a free atom in our DFT code (1 atoms): 42 s on 8 vCPUs (AMD EPYC).", "RPBE points that settle a minimum, and its search for lower states, in our DFT code (73 atoms): 35 s on one H100.", "RPBE points that settle a saddle, and its search for lower states, in our DFT code (73 atoms): 40 s on one H100."]}